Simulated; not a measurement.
{"step": "CH2CCH* → CH2* + CHC*", "face": "IrSi(011)", "about": "Part of a network of reactions for the thermal atomic layer deposition of IrSi on itself. The slab was cut from the crystal at rev-vdW-DF2's lattice (a = 5.556, b = 3.295, c = 6.265 Å), and is 7.4 Å thick, with its lowest 50% of atoms held and Si outermost. In rev-vdW-DF2 it had the lowest surface energy, by only 1 to 3%, of 38 endings of 9 low-index faces that aren't polar, each in its smallest cell, at chemical potentials midway between those of the film's equilibria with its two neighbouring solids. In rev-vdW-DF2's tests of this slab with Cl, CO and an adatom, a finer k-mesh than the energies' moved an energy of adsorption by up to 0.03 eV (1.6%), and more held layers by 0.07 eV (4.1%), where the percentages are of those energies' mean size.", "method": "Plane-wave PAW DFT in our DFT code. rev-vdW-DF2 made the structures and vibrations, from starts that learned potentials proposed, and r²SCAN+rVV10, optB88-vdW and RPBE are single points on those structures. optB88-vdW is close kin to rev-vdW-DF2, so their agreement shows little, and RPBE has no dispersion, so it binds large fragments too weakly. A star marks what is adsorbed. Each fragment is alone in its cell on a clean face, where a film that grows is crowded and rough. Energies are electronic, with no zero-point energy unless they say so. The slab is Ir48Si48, with its lowest 48 atoms held, in a cell of 1.57 nm² by 22.5 Å, with a dipole correction. Its k-mesh is 2×2 shifted for structures and 2×2 shifted for energies, which are extrapolated from a Gaussian smearing of 0.2 eV. Each energy had a search for lower electronic states. rev-vdW-DF2's also tested for a magnet, and the other methods have spin only where it found one. Wavenumbers are with the slab held still, so by the reduced mass the stretch of a bond to one of its atoms is too low, by up to about half where that atom is much the lighter. Reactants and products are each at their lowest found, and apart, from runs that aren't among those timed here. Atoms count as bonded within 1.22 times the sum of their covalent radii plus 0.1 Å, and hollows of different stacking aren't told apart.", "search": "The learned potential PET-MAD began 18 scans and 40 guesses with the bonds half made, and refined the lowest, which it also tried at 24 other places. Another learned potential climbed from 32 copies of the lowest tops. DFT tried 2 of the lowest paths, and a lower one may exist. Moves between sites and conformers are taken to be faster than the step. One calculator jumped between all these structures, which is the likely cause of any warning on its trajectory's energy.", "known_errors": ["Against 15 barriers of small molecules on Ru, Rh, Ir and NiAl, derived from measurements (three are those of functionals that match molecular beams, one of them RPBE), the mean absolute error was 0.41 eV (46% of the mean size) in rev-vdW-DF2, 0.50 (55%) in r²SCAN+rVV10, 0.35 (39%) in optB88-vdW and 0.16 (18%) in RPBE. On average rev-vdW-DF2 put the 7 from the gas 0.56 eV (77%) too low, the 5 splittings on the surface 0.29 eV (31%) too low and the 3 recombinations 0.28 eV (22%) too high. In rev-vdW-DF2, 29 differences between them of over 0.2 eV (0.87 on average) were 58% off, and 86% had the right sign. So rev-vdW-DF2 missed our pass mark (0.2 eV and 25%, with differences under 50% off and 85% right in sign). RPBE met it. Trends between faces are barely tested. No measured case had a halogen, a precursor or a large ligand, or was on Mo or a silicide.", "A random 162 steps were searched again on PET-MAD alone, about three times as hard and from another seed. In rev-vdW-DF2 its top was over 0.1 eV lower (about 14% of a typical barrier) in 24, and that much higher in 11. Only 10 of the lower ones were converged saddles that lead to the products, and those were at most 0.5 eV lower.", "As a test of the program alone, VASP made r²SCAN+rVV10 single points on the same structures for 1099 steps of smaller fragments without spin. Its barriers differed from our DFT code's by a mean 0.004 eV (0.6% of their mean size), and by at most 0.03."], "outcome": "The top is a saddle that was converged on DFT's forces, with a negative curvature along its mode. DFT relaxations from its two sides gave the structures before and after it. Those could stop at 0.05 eV/Å, so either may be a shelf and no true minimum.", "top_above_the_reactants_eV": {"rev-vdW-DF2": 1.39, "r²SCAN+rVV10": 1.69, "optB88-vdW": 1.28, "RPBE": 1.31, "range": "0.41 eV, 29% of their mean size (0.41 eV without RPBE)"}, "reaction_energy_eV": {"rev-vdW-DF2": 0.44, "r²SCAN+rVV10": 0.36, "optB88-vdW": 0.43, "RPBE": 0.4, "range": "0.08 eV, 20% of their mean size (0.08 eV without RPBE)", "signs": "agree"}, "rates": {"about": "By transition-state theory, at kT/h over the highest in free energy of the top and the two sides, with no tunnelling, diffusion or count of equivalent paths. Where two fragments meet, a constant is per site, and is to be multiplied by both coverages. The adsorbate's atoms vibrate harmonically on a rigid slab, with imaginary modes and those under 50 cm⁻¹ raised to that, which understates the entropy of what is loosely bound.", "°C": [200, 300, 400], "forward": {"rev-vdW-DF2_zero_point_change_to_the_top_eV": -0.1, "rev-vdW-DF2_prefactor_over_the_top_at_300_°C_per_s": "1.4e+13", "log10_rate_constant_per_s": {"rev-vdW-DF2": [-0.7, 1.8, 3.5], "r²SCAN+rVV10": [-3.9, -0.8, 1.3], "optB88-vdW": [0.4, 2.7, 4.3], "RPBE": [0.1, 2.5, 4.1], "range": [4.3, 3.5, 3.0], "range_without_RPBE": [4.3, 3.5, 3.0]}}, "backward": {"rev-vdW-DF2_zero_point_change_to_the_top_eV": -0.05, "rev-vdW-DF2_prefactor_over_the_top_at_300_°C_per_s": "1.2e+13", "log10_rate_constant_per_s": {"rev-vdW-DF2": [3.4, 5.1, 6.4], "r²SCAN+rVV10": [-0.5, 1.9, 3.6], "optB88-vdW": [4.5, 6.1, 7.2], "RPBE": [3.9, 5.6, 6.7], "range": [5.0, 4.2, 3.6], "range_without_RPBE": [5.0, 4.2, 3.6]}}}, "in_rev-vdW-DF2": {"apart": {"CH2CCH*": "C to 1 Ir and 1 Si (×2); C to 1 Ir", "CH2*": "C to 1 Ir and 1 Si", "CHC*": "C to 2 Ir and 1 Si; C to 1 Ir and 1 Si"}, "along_the_path": {"before": {"eV_against_the_top_on_the_structures_mesh": -1.07, "parting_C3–C4_Å": 1.45, "bonded": "C to 1 Si; C to 1 Ir and 1 Si; C to 1 Ir"}, "top": {"eV_against_the_top_on_the_structures_mesh": 0.0, "parting_C3–C4_Å": 1.93, "bonded": "C to 1 Si; C to 2 Ir; C to 1 Ir and 1 Si"}, "after": {"eV_against_the_top_on_the_structures_mesh": -0.69, "parting_C3–C4_Å": 2.8, "bonded": "C to 1 Si; C to 2 Ir and 1 Si; C to 1 Ir and 1 Si"}}, "at_the_top": {"bonds_to_the_slab_Å": {"C1–Si(s)": [1.9], "C3–Ir(s)": [2.1, 2.12], "C4–Si(s)": [1.99], "C4–Ir(s)": [2.22]}, "own_bonds_Å": {"C1–H2": 1.09, "C1–C3": 1.36, "C3–C4": 1.93, "C4–H5": 1.1, "C4–H6": 1.09}, "bader_charge_e": -1.42, "bader_charges_e": {"C1": -0.66, "H2": 0.06, "C3": -0.29, "C4": -0.67, "H5": 0.08, "H6": 0.06}, "work_function_eV": {"clean": 4.95, "with_it": 4.75}, "d_band_centre_of_the_bonded_atoms_when_clean_eV": -2.11, "largest_move_of_a_slab_atom_Å": 0.28, "wavenumbers_cm-1": "464i 219 250 315 356 419 511 598 656 729 902 946 1040 1304 1349 2942 3062 3081", "structure_Å": "C1 0.00 0.00 1.58; H2 -0.46 -0.18 2.56; C3 -0.11 1.10 0.79; C4 -0.73 2.83 1.37; H5 0.32 3.09 1.54; H6 -1.31 2.64 2.27; Si(s) 0.75 -1.15 0.26; Ir(s) 1.00 1.07 -1.00; Ir(s) -1.53 1.97 -0.52; Si(s) -1.31 4.34 0.21"}}, "run_times": ["a search for a fragment's poses with the learned potential PET-MAD (102 atoms): 347 s on 16 vCPUs (Intel Xeon).", "a search for a step's saddles with the learned potential PET-MAD (102 atoms): 766 s on 16 vCPUs (AMD EPYC).", "rev-vdW-DF2 search for a saddle and its ends in our DFT code, with the learned potential PET-MAD choosing the steps, 2 runs (102 atoms): 415 to 416 s each on 16 vCPUs (AMD EPYC).", "rev-vdW-DF2 relaxation of a slab in our DFT code (96 atoms): 55 s on 16 vCPUs (AMD EPYC).", "rev-vdW-DF2 single point on a slab in our DFT code, with a search for lower electronic states, 3 runs (96 to 102 atoms): 24 to 241 s each on 16 vCPUs (AMD EPYC).", "r²SCAN+rVV10 single point on a slab in our DFT code, with a search for lower electronic states, 2 runs (96 to 102 atoms): 126 to 248 s each on 16 vCPUs (AMD EPYC, Intel Xeon).", "optB88-vdW single point on a slab in our DFT code, with a search for lower electronic states, 2 runs (96 to 102 atoms): 24 to 66 s each on 16 vCPUs (AMD EPYC).", "RPBE single point on a slab in our DFT code, with a search for lower electronic states, 2 runs (96 to 102 atoms): 22 to 26 s each on 16 vCPUs (AMD EPYC).", "searches for saddles and their ends with a learned potential, and not DFT (102 atoms): 19 s on one shared H100.", "rev-vdW-DF2 force constants of an adsorbate by finite differences in our DFT code (102 atoms): 861 s on 16 vCPUs (Intel Xeon)."]}